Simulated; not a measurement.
{"formula": "NiRu2Pt8", "space_group": "C2/m", "property": "relaxed structure and formation energy", "method": {"name": "r²SCAN", "program": "dft", "known_error": "On magnetic metals in our tests, it missed measured formation enthalpies by 0.08 eV per atom and volumes by 2% on average. Its competing phases and elements may have used any of our builds. Put on one zero, their energies agreed within 0.13 meV per atom in nine of ten, but about one magnetic run in fifty ended in another state."}, "notes": ["A learned potential took the relaxation's first steps, and DFT finished it. No distortion of lower symmetry was looked for, except any that an order of spins or orbitals brings, so the crystal may be unstable against one.", "The values with spin–orbit coupling rest on a further run, with no atom moved and the spins started along c. All the others leave it out.", "The hull is built from a list of measured and predicted phases of these elements, in the same method. Most of those were relaxed by a learned potential and then loosely by DFT, which in a few left the potential's cell as it was.", "In our tests the cohesive energies of 22 transition metals missed by 0.4 eV per atom on average, and a compound carries its elements' errors in proportion.", "The states at the Fermi level are averaged over about 0.1 eV.", "A label such as Pt1 counts that element's sites, in the structure's order.", "The formation energy is relative to ferromagnetic fcc Ni, hcp Ru and fcc Pt.", "Our list of phases has no other structure of this formula, so none was compared.", "The magnetic orders were compared without spin–orbit coupling, which is strong on Ru, and can change which is lowest.", "r²SCAN can give a metal moments that are too large, or that the real one lacks, and can choose the wrong order."], "structure": {"cell": {"a": 13.974, "b": 3.879, "c": 6.157, "beta": 105.11}, "sites": [["Ni", "2a", 0, 0, 0], ["Ru", "4i", 0.2731, 0, 0.3717], ["Pt", "4i", 0.093, 0, 0.4521], ["Pt", "4i", 0.181, 0, 0.9174], ["Pt", "4i", 0.3628, 0, 0.8111], ["Pt", "4i", 0.4529, 0, 0.2664]], "relaxed_in": "r²SCAN", "before_relaxation": {"source": "a calculated one from the Alexandria database", "space_group": "C2/m", "cell": {"a": 14.104, "b": 3.908, "c": 6.212, "beta": 105.36}, "sites": [["Ni", "2a", 0, 0, 0], ["Ru", "4i", 0.2725, 0, 0.371], ["Pt", "4i", 0.0932, 0, 0.4546], ["Pt", "4i", 0.1818, 0, 0.9167], ["Pt", "4i", 0.3633, 0, 0.8115], ["Pt", "4i", 0.4529, 0, 0.266]]}}, "values": {"formation_energy_eV_per_atom": -0.022, "energy_above_hull_meV_per_atom": 30, "cohesive_energy_eV_per_atom": 5.72, "band_gap_eV": 0.0, "states_at_fermi_level_per_eV_per_atom": 1.15, "unenhanced_sommerfeld_coefficient_mJ_per_K2_per_mol_of_atoms": 2.71, "density_g_per_cm3": 18.77, "volume_Å3_per_atom": 14.65, "magnetic_order": "ferromagnetic", "kind_of_order_is_decided_in_this_method": true, "net_moment_μB_per_formula_unit": 3.69, "formation_energy_with_spin_orbit_eV_per_atom": -0.018, "band_gap_with_spin_orbit_eV": 0.0, "states_at_fermi_level_with_spin_orbit_per_eV_per_atom": 1.15, "dimensions_of_bonding": 3, "is_polar": false, "nearest_neighbours_Å": {"Ru–Pt": 2.67, "Pt–Pt": 2.7, "Ni–Pt": 2.71}, "neighbours": {"Ni": "12 Pt at 2.71 to 2.76 Å [cuboctahedron]", "Ru": "10 Pt at 2.67 to 2.82 Å and 2 Ru at 2.68 Å [cuboctahedron]", "Pt1": "3 Ru (1 at 2.69 and 2 at 2.72 Å), 8 Pt at 2.70 to 2.81 Å and 1 Ni at 2.75 Å [cuboctahedron]", "Pt2": "1 Ni at 2.71 Å, 8 Pt at 2.73 to 2.81 Å and 3 Ru (1 at 2.76 and 2 at 2.82 Å) [cuboctahedron]", "Pt3": "3 Ru (1 at 2.67 and 2 at 2.74 Å), 7 Pt at 2.70 to 2.78 Å and 2 Ni at 2.76 Å [cuboctahedron]", "Pt4": "9 Pt at 2.73 to 2.83 Å, 2 Ni at 2.73 Å and 1 Ru at 2.75 Å [cuboctahedron]"}, "shortest_distances_of_other_pairs_Å": {"Ni–Ni": 3.88, "Ni–Ru": 3.9}, "lowest_mixture_of_other_formulas": [{"formula": "NiPt5", "space_group": "Cmmm", "share_of_atoms": 0.545, "formation_energy_eV_per_atom": -0.07, "structure_is_from": "Alexandria"}, {"formula": "RuPt", "space_group": "P4/nmm", "share_of_atoms": 0.364, "formation_energy_eV_per_atom": -0.037, "structure_is_from": "Alexandria"}, {"formula": "Pt", "share_of_atoms": 0.091}], "energy_above_that_mixture_meV_per_atom": 30}, "run_times": {"relaxation_and_ground_state": ["The learned potential PET-OMat, first guess at the structure, which DFT may not use (11 atoms): 10 s on 4 vCPUs (AMD EPYC).", "r²SCAN single point, 2 runs (11 atoms): 20 s (72 k-points, spin-polarised) and 25 s (336 k-points, light settings) on 4 vCPUs (Intel Xeon).", "r²SCAN single point, 22 runs (spin-polarised): from 16 s (11 atoms, 336 k-points, light settings) to 5.9 min (44 atoms, 90 k-points, light settings) on 16 vCPUs, summing to 32 min.", "r²SCAN relaxation, 5 runs (spin-polarised): from 17 s (11 atoms, 240 k-points, 5 steps) to 50 s (22 atoms, 120 k-points, 5 steps) on 16 vCPUs, summing to 3.2 min.", "r²SCAN single point with band energies (11 atoms, 640 k-points, bands at 372 k-points, spin-polarised): 92 s on 16 vCPUs (Intel Xeon).", "r²SCAN single point with density of states (11 atoms, 135 k-points, 1,080-point k-mesh for the density of states, spin-polarised): 20 s on 16 vCPUs (AMD EPYC).", "r²SCAN+SOC single point with density of states (11 atoms, 135 k-points, 1,080-point k-mesh for the density of states): 2.0 min on 16 vCPUs (Intel Xeon).", "Together these used 10 vCPU-hours."]}}